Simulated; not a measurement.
{"formula": "Li3TlPa2Se6", "space_group": "C2/m", "property": "relaxed structure and formation energy", "method": {"name": "r²SCAN+rVV10", "program": "dft", "known_error": "On compounds of Pa to Cm in our tests, with or without rVV10, it missed over 50 measured formation enthalpies by 0.07 to 0.08 eV per atom and 147 volumes by 2.2% on average. Its competing phases and elements may have used any of our builds. Put on one zero, their energies agreed within 0.13 meV per atom in nine of ten, but about one magnetic run in fifty ended in another state."}, "notes": ["The values with spin–orbit coupling rest on a further run, with no atom moved and the spins started along c. All the others leave it out. With Pa to Cm we haven't tested the coupling's effect on the formation energy against measurement, and it can differ much between functionals and between programs.", "The hull is built from a list of measured and predicted phases of these elements, in the same method. Most of those were relaxed by a learned potential and then loosely by DFT, which in a few left the potential's cell as it was.", "In our tests the cohesive energies of Th to Cm missed by up to 1 eV per atom.", "Without spin–orbit coupling, which lowers free atoms of Tl, Pb, Bi and Po, the cohesive energy is too high.", "A label such as Li1 counts that element's sites, in the structure's order.", "The formation energy is relative to bcc Li, hcp Tl, tetragonal Pa and trigonal Se.", "Our list of phases has no other structure of this formula, so none was compared.", "Few compounds of Pa have been made, so a missing competing phase is likelier than usual.", "A partly filled 5f shell has several states in r²SCAN, and a calculation can end in one that is up to 0.1 eV per atom above the lowest, with another gap and another ranking of the magnetic orders.", "The moments on protactinium are the spins alone, without the orbital moment, which opposes the spin and is usually as large or larger. The real moments on protactinium, and their order, may be quite different, or they may vanish.", "Protactinium has no stable isotope, so this crystal is radioactive.", "Its gap is called direct or indirect in the zone of the magnetic cell, which is twice as large as the crystal's primitive cell and folds its bands. r²SCAN puts the filled 5f levels of protactinium too high and the empty ones too low, so the real gap may be much wider than r²SCAN's.", "With spin–orbit coupling a gap in r²SCAN+rVV10 is usually too narrow, so it needn't be nearer the real one than the gap without.", "r²SCAN+rVV10 can choose the wrong magnetic order, or give one to a crystal that really has none."], "caution": "Some of these results are doubtful; see the notes after them.", "structure": {"cell": {"a": 17.077, "b": 4.197, "c": 8.738, "beta": 98.75}, "sites": [["Li", "2a", 0, 0, 0], ["Li", "4i", 0.3453, 0, 0.7191], ["Tl", "2c", 0, 0, 0.5], ["Pa", "4i", 0.3377, 0, 0.1696], ["Se", "4i", 0.1649, 0, 0.0694], ["Se", "4i", 0.1874, 0, 0.6245], ["Se", "4i", 0.4988, 0, 0.2184]], "relaxed_in": "r²SCAN+rVV10", "before_relaxation": {"source": "a calculated one from the Alexandria database", "space_group": "C2/m", "cell": {"a": 16.854, "b": 4.147, "c": 9.397, "beta": 99.21}, "sites": [["Li", "2a", 0, 0, 0], ["Li", "4i", 0.3463, 0, 0.7621], ["Tl", "2c", 0, 0, 0.5], ["Pa", "4i", 0.3347, 0, 0.1619], ["Se", "4i", 0.1622, 0, 0.0587], ["Se", "4i", 0.1921, 0, 0.6471], ["Se", "4i", 0.498, 0, 0.2192]]}}, "values": {"formation_energy_eV_per_atom": -1.349, "energy_above_hull_meV_per_atom": 74, "cohesive_energy_eV_per_atom": 4.45, "band_gap_eV": 0.65, "gap_is_direct": true, "least_direct_gap_eV": 0.65, "density_g_per_cm3": 6.23, "volume_Å3_per_atom": 25.79, "magnetic_order": "antiferromagnetic", "kind_of_order_is_decided_in_this_method": true, "net_moment_μB_per_formula_unit": 0.0, "formation_energy_with_spin_orbit_eV_per_atom": -1.336, "band_gap_with_spin_orbit_eV": 0.49, "dimensions_of_bonding": 3, "is_polar": false, "nearest_neighbours_Å": {"Li–Se": 2.63, "Pa–Se": 2.72, "Tl–Se": 3.22}, "neighbours": {"Li1": "6 Se (2 at 2.79 and 4 at 2.84 Å) [LiSe₆ octahedron, angles 85 to 95°]", "Li2": "4 Se (1 at 2.63, 1 at 2.70 and 2 at 2.82 Å) [LiSe₄, with angles of 91, 92, 96 and 174°]", "Tl": "6 Se (2 at 3.22 and 4 at 3.23 Å) [TlSe₆ octahedron, angles 81 to 99°]", "Pa": "6 Se at 2.72 to 2.96 Å [PaSe₆ octahedron, angles 83 to 98°]", "Se1": "3 Li (1 at 2.79 and 2 at 2.82 Å) and 3 Pa (1 at 2.95 and 2 at 2.96 Å)", "Se2": "1 Li at 2.70 Å, 2 Pa at 2.84 Å and 1 Tl at 3.22 Å", "Se3": "3 Li (1 at 2.63 and 2 at 2.84 Å), 1 Pa at 2.72 Å and 2 Tl at 3.23 Å"}, "shortest_distances_of_other_pairs_Å": {"Li–Li": 3.93, "Li–Pa": 3.94}, "lowest_mixture_of_other_formulas": [{"formula": "Li2PaSe3", "space_group": "Fddd", "share_of_atoms": 0.75, "formation_energy_eV_per_atom": -1.537, "structure_is_by_analogy": true}, {"formula": "Tl2PaSe3", "space_group": "Fddd", "share_of_atoms": 0.25, "formation_energy_eV_per_atom": -1.08, "structure_is_from": "Alexandria"}], "energy_above_that_mixture_meV_per_atom": 74}, "notes_on_the_results": {"notes": ["DFT reaches this structure both by itself and after a learned potential has taken the relaxation's first steps. No distortion of lower symmetry was looked for, except any that an order of spins or orbitals brings, so the crystal may be unstable against one.", "Through its 6 Se, Li1 shares edges with 6 Li, 2 Tl and 4 Pa, and corners with 4 Tl and 2 Pa. Through its 4 Se, Li2 shares edges with 2 Li and 3 Pa, and corners with 2 Li (Li–Se–Li 96°), 3 Tl and 3 Pa. Through its 6 Se, Tl shares edges with 2 Li, 2 Tl and 4 Pa, and corners with 10 Li. Through its 6 Se, Pa shares edges with 5 Li, 2 Tl and 4 Pa, and corners with 4 Li.", "Spin–orbit coupling changes the gap by at most a third, and on average narrows the direct gaps by under a third of the least one, so the bands are taken not to be inverted by it. Its band edges weren't searched for again with spin–orbit coupling, so its gap with that may be too wide."]}, "run_times": {"relaxation_and_ground_state": ["The learned potential PET-MAD, first guess at the structure, which DFT may not use (12 atoms): 12 s on 4 vCPUs (AMD EPYC).", "r²SCAN+rVV10 single point, 2 runs (12 atoms, 36 k-points, spin-polarised): 29 to 50 s each on 4 vCPUs (Intel Xeon).", "r²SCAN+rVV10 single point, 46 runs: from 8 s (12 atoms, 160 k-points, light settings) to 4.8 min (48 atoms, 60 k-points, spin-polarised, light settings) on 16 vCPUs (Intel Xeon), summing to 33 min.", "r²SCAN+rVV10 relaxation, 16 runs (spin-polarised): from 16 s (12 atoms, 60 k-points, 2 steps) to 2.8 min (24 atoms, 36 k-points, 13 steps) on 16 vCPUs (Intel Xeon), summing to 21 min.", "r²SCAN+rVV10 relaxation, 2 runs (24 atoms, spin-polarised): 11 min (36 k-points, 4 steps) and 16 min (80 k-points, 2 steps) on 32 vCPUs (Intel Xeon).", "r²SCAN+rVV10 single point (24 atoms, 80 k-points, spin-polarised): 10 min on 32 vCPUs (Intel Xeon).", "r²SCAN+rVV10 single point with band energies, 3 runs (24 atoms, spin-polarised): from 29 s (3×3×3 k-mesh, bands at 14 k-points) to 2.6 min (80 k-points, bands at 156 k-points) on 16 vCPUs (Intel Xeon), summing to 4.5 min.", "r²SCAN+rVV10+SOC single point with band energies (24 atoms, 3×3×3 k-mesh, bands at 14 k-points): 2.2 min on 16 vCPUs (Intel Xeon).", "Together these used 36 vCPU-hours."]}}